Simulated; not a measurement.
{"formula": "Sr2Ag5In5", "space_group": "Pmmm", "property": "optical response and colour of a metal", "method": {"name": "r²SCAN", "program": "dft", "known_error": "In our tests on 21 metals, its reflectance near 633 nm missed the measured one by 4 percentage points in the median, but by 19 to 28 in copper, TiN and AuAl₂, and in an earlier test by 38 in VN."}, "notes": ["The spectrum is that of independent particles, without local fields or spin–orbit coupling. The free electrons' damping isn't calculated, but taken as 0.1 eV. The transitions between bands are smeared by 0.1 eV, and their lifetimes, which would smooth peaks and dips, are left out.", "A reflectance is a flat surface's at normal incidence, and the colour is that of its mirror reflection in daylight. They and ε are means over polarisations. The film is free-standing and has that mean ε, and the sunlight is AM1.5G. The sphere is far smaller than the wavelength, and a value for a range is a mean over photon energy. The dip is the lowest clear local minimum from 390 to 750 nm, and its place is only rough.", "r²SCAN puts the filled d bands of Ag too high, so any transitions from them begin too low, in a true metal by some tenths of an eV.", "The lowest plasmon is taken as the first energy at which ε₁ rises through zero with an ε₂ under 2, or under 5 if that zero is sharp. The strongest peak of energy loss can lie far higher. Over 8 eV ε₁ often grazes zero, so the plasmon can be many eV wide, and another zero could have counted. Its energy hasn't been tested against measurement."], "values": {"unscreened_plasma_energy_of_free_electrons_eV": 5.53, "least_unscreened_plasma_energy_over_polarisations_eV": 4.95, "polarisation_of_plasmon_and_onset": "along a", "lowest_plasmon_eV": 10.1, "interband_onset_eV": null, "reflectance_percent": {"450 nm": 61, "550 nm": 67, "633 nm": 63, "650 nm": 62}, "permittivity_at_633_nm": {"ε1": -8.3, "ε2": 20}, "dip_in_reflectance": {"wavelength_nm": 690, "reflectance_percent": 61}, "interband_ε2": {"0.5 eV": 61, "0.75 eV": 34, "1 eV": 21, "1.25 eV": 23, "1.5 eV": 20, "2 eV": 20, "3 eV": 8.5, "5 eV": 3.8}, "plasmonic_quality_−ε1/ε2_at_633_nm": 0.41, "colour_CIELAB": {"L*": 85, "a*": -2, "b*": 4, "C*": 4}, "sunlight_absorbed_by_an_opaque_piece_percent": 31, "daylight_through_a_10_nm_film_percent": 26, "width_of_hyperbolic_range_eV": 0.0, "absorption_of_a_small_sphere_in_water_um2_per_um3": {"400 to 700 nm": 19, "700 to 1350 nm": 5.4}, "mean_interband_ε2_from_800_to_2500_nm": 28}, "structure": {"cell": {"a": 4.671, "b": 5.993, "c": 10.239}, "sites": [["Sr", "1a", 0, 0, 0], ["Sr", "1g", 0, 0.5, 0.5], ["Ag", "1d", 0.5, 0, 0.5], ["Ag", "2q", 0, 0, 0.3378], ["Ag", "2r", 0, 0.5, 0.1652], ["In", "1f", 0.5, 0.5, 0], ["In", "4v", 0.5, 0.2508, 0.2604]], "relaxed_in": "r²SCAN", "starting_structure": "a calculated one from the Alexandria database"}, "ground_state": {"method": "r²SCAN", "program": "dft", "energy_above_hull_meV_per_atom": 26, "magnetic_order": "none"}, "notes_on_the_results": {"notes": ["The free electrons' plasma energy is 5.53 eV (6.0 along a, 5.6 along b and 5.0 along c). The plasmon is given for light polarised along a, where the crystal conducts best. With the transitions between bands, the lowest plasmon lies at 10.10 eV, where that polarisation's ε₁ rises through zero and ε₂, with the free electrons' part, is 0.84.", "For light polarised along a, the ε₂ of the transitions between bands is already over 1 at 0.3 eV, the lowest energy that is looked at, so no onset is given. A clear window, in which it stays under 1 just above the plasmon, is looked for only where the plasmon lies under 5 eV.", "At 633 nm, depending on the polarisation, it reflects 59% along a, 69% along b and 62% along c, a contrast of 9 points by the unrounded values.", "The absorption of a small sphere of it in water has no strong, clear peak between 0.5 and 5 eV, but rises to 139 μm² per μm³ by 5 eV. The sphere's plasmon needs ε₁ near −3.5 and a small ε₂."]}, "run_times": {"this_property": ["r²SCAN single point with independent-particle optics (12 atoms, 210 k-points, 105-point k-mesh for the optics, 183 bands, k·p interpolation between the k-points): 2.2 min on 4 vCPUs (Intel Xeon)."]}}